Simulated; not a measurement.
{"formula": "BaNdReN4", "space_group": "P2_1/m", "property": "refractive index and optical absorption", "method": {"name": "r²SCAN by independent particles, moved to HSE06's gap, without excitons, local fields, phonons or spin–orbit coupling", "program": "our DFT code", "known_error": "We have no test with 4f electrons held in the core, and in our tests on 54 other crystals with direct gaps over 1.2 eV, it missed the refractive index measured below the gap by 3% on average."}, "notes": ["If p, d or f levels of Re form a band edge, spin–orbit coupling mixes them, which can brighten a weak or forbidden transition, though not one that parity forbids, and can shrink the spread between polarisations. The 4f electrons of Nd are held in the core, so every transition from or to them is missing, and the real crystal can absorb light below these onsets.", "The onsets share the error of HSE06's gap. In our tests on six semiconductors with 4f electrons in the core, HSE06's gap was narrower than the measured one, mostly an edge of absorption, by 0.35 eV on average and by up to 0.6.", "Coordinates of k are in the reciprocal axes of the conventional cell.", "The remaining notes are on the crystal's structure and ground state.", "Nd is calculated as trivalent, with its 4f electrons held in the core, so their moment and levels are left out. Its PAW file is pslibrary's, regenerated with an added f projector that was set by agreement with VASP.", "The gap in r²SCAN is usually too narrow, but the 4f levels that are left out, above all Pr's and Tb's, can really lie inside a wide gap, and make the real one narrower still.", "The ground state's values with spin–orbit coupling are our DFT code's without it, plus the changes that VASP finds in r²SCAN, since our DFT code can't add it with our PAW files that hold 4f electrons in the core."], "structure": {"cell": {"a": 6.085, "b": 5.942, "c": 7.449, "beta": 106.9}, "sites": [["Ba", "2e", 0.2138, 0.25, 0.4275], ["Nd", "2e", 0.2887, 0.25, 0.9517], ["Re", "2e", 0.7466, 0.25, 0.8258], ["N", "2e", 0.9305, 0.25, 0.0615], ["N", "2e", 0.9318, 0.25, 0.6735], ["N", "4f", 0.4472, 0.5095, 0.2103]], "relaxed_in": "r²SCAN", "starting_structure": "a calculated one from the Alexandria database"}, "values": {"refractive_index_at_long_wavelengths": 2.37, "electronic_permittivity": 5.6, "refractive_index_at_589_nm": 2.48, "refractive_index_at_589_nm_by_polarisation": {"along b": 2.44, "perpendicular to the ab plane": 2.46, "along a": 2.55}, "birefringence_at_long_wavelengths": 0.099, "birefringence_at_589_nm": 0.105, "abbe_number": 15, "onset_of_direct_absorption_at_1_per_μm_eV": 3.4, "onset_above_band_gap_eV": 0.25, "onset_of_direct_absorption_at_10_per_μm_eV": 3.9, "direct_absorption_at_589_nm_per_μm": 0, "efficiency_of_an_ideal_solar_cell_0.5_μm_thick_by_direct_absorption_percent": 1.8}, "ground_state": {"method": "r²SCAN", "program": "our DFT code", "energy_above_hull_meV_per_atom": 0, "magnetic_order_without_4f_moments": "none"}, "notes_on_the_results": {"notes": ["Every transition is moved up by 0.67 eV, which makes the least direct gap 3.17 eV, as in HSE06. That is also its band gap, to within 0.02 eV.", "The transition across r²SCAN's least direct gap, at a point near k = (0.27, 0, 0), is forbidden or nearly so: its Kane energy 2|p|²/m is under 0.01 eV. The first transition at that point whose mean Kane energy is 1 eV or more lies 0.87 eV higher.", "Some polarisation reaches 1 per μm at 3.34 eV, and at 3.72 eV all of them do, a spread of 0.38 eV. The first polarisation lies at 3° from c and the last nearly perpendicular to the bc plane, 79° apart.", "Up to 10 eV, the mean ε₂, smoothed by 0.1 eV, has peaks of 6.2 at 4.5 eV, 6.2 at 4.9 eV, 6.1 at 6.5 eV and 8.0 at 7.8 eV.", "Sunlight (AM1.5G) offers 1.2 mA/cm² above the band gap of 3.15 eV, of which a film 500 nm thick on a mirror, with no reflection at its front, absorbs 0.7. With only the radiative loss of a perfect absorber with that gap, a film's efficiency would be 1.8%."]}, "run_times": {"this_property": ["Our DFT code, HSE06 single point with band energies (14 atoms, 40 k-points, bands at 7 k-points): 4.5 min on 16 vCPUs (Intel Xeon).", "Our DFT code, r²SCAN single point with independent-particle optics (14 atoms, 72 k-points, 36-point k-mesh for the optics, 137 bands, k·p interpolation between the k-points): 82 s on 4 vCPUs (Intel Xeon).", "Our DFT code, r²SCAN single point with independent-particle optics (14 atoms, 72 k-points, 1 k-point for the optics, 53 empty bands): 38 s on 4 vCPUs (Intel Xeon).", "Together these used 79 vCPU-minutes."]}}